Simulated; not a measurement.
{"material": "amorphous ZnSnO₃", "defect": "interstitial Cu", "method": "These results are calculated by density functional theory, in the hybrid HSE06 unless a key names another functional. The film is modelled by 6 periodic cells, with no surface, which were chosen from 8 for a low energy and a wide gap. First the learned potential PET-MAD-S 1.6 quenched them from the melt at about 60 K/ps, with springs to keep hot anions from pairing. r²SCAN then aged each by keeping whichever of over 100 local disturbances lowered it, and r²SCAN+rVV10 relaxed it to zero stress. Plain r²SCAN then relaxed its atoms once more. Each site is a random hollow of a cell. The film only relaxes about the defect, and isn't melted or annealed with it, so an impurity that was there during growth may be bonded otherwise. The search can move the defect by a bond or more, and to another place at each charge. Our plane-wave PAW DFT code relaxed each charge at fixed volume and spin, first in r²SCAN (500 eV) from distorted starts and from the neighbouring charges' structures, and then in HSE06 (450 eV) from the best of those, at the k-point (¼, ¼, ¼), with Γ too for the band edges. Spin–orbit coupling and zero-point motion are left out. Charged cells have Kumagai and Oba's correction, and vertical levels that of Gake et al., both in our own code, with the film's dielectric constants from perturbation theory in r²SCAN, at Γ in one to three of its cells.", "known_error": "In our tests, mostly on vacancies, H and main-group guests in oxides and nitrides, a site's thermodynamic level in HSE06 moved by 0.05 eV in VASP at the same structures (root mean square), by 0.2 in a cell four times as large, and by 0.2 with 60% more starts, which moved a mean of six sites by 0.1. Most hardly moved, and a few by 1 eV or more. Those starts moved HSE06's vertical levels by 0.4 eV, and formation energies in both HSE06 and r²SCAN by 0.2, apart from two sites in Si₃N₄. Where we compared them, HSE06's gaps of such cells lay from about 1.5 eV under measured ones (SiO₂ and AlN) to about 1 over (Nb₂O₅), so whether a level near an edge is in a real film's gap isn't settled.", "check_against_measurements": "In HSE06, eleven vertical levels in amorphous oxides were 0.9 eV from measured absorption, photoemission and detrapping energies (root mean square), which misses our bar of 0.6, though an absorption also has the attraction that these leave out. The error in a change was 1.2 eV, against 2.1 for predicting none. HSE06's thermodynamic levels in two silicate glasses failed against redox potentials in melts: under 80% of pairs were in order, and changes were worse than predicting none. A melt compensates each charge and these cells don't, and the errors follow the defect's charge, by about 1 eV for each unit.", "definitions": "A level is the Fermi level at which two relaxed charges are equal in energy, whatever barrier lies between them. A vertical level keeps the atoms of its first charge, and has no attraction between electron and hole. Each method's edges are its own highest filled and lowest empty levels of the same cell with nothing added. They can be tail states, and they and the film's own traps can lie on the miscoordinated atoms that a fast quench leaves. U is the level at which a charge gains an electron less that at which it loses one. It is given only at sites where every carrier is on or beside the defect, and the spin on the Cu changes in both steps with no bond between anions made or broken, so its mean needn't be the difference of the mean levels. A carrier counts as spread if under about half of it lies in a sphere of 15 atoms' volume. So small a cell can't hold a shallow, hydrogen-like state. A state with no unpaired electron is spin-restricted. Each method has its own state of each charge, which is the lowest that it found, except that one with a spread carrier has to be 0.7 eV lower to count, and one with a carrier trapped elsewhere 0.5 eV. Charges that weren't tried can be lower, as the film itself can trap further carriers. A bond is any contact within 0.45 Å of the covalent radii's sum that no third atom bridges at over 80°. Formation energies have the Fermi level at the method's own valence edge, and exchange atoms with fcc Cu. They leave out what the glass itself gained, where undoing the defect shows a gain. If the Cu held all the change, its formal valence would be the charge. An atom's spin or share is that in its Voronoi cell.", "charges_tried": ["+3", "+2", "+1", "0", "−1"], "site": "4 of 6", "place_angstrom": [4.54, 10.64, 0.0], "the_host_cells_atoms_by_number_of_bonds_in_r2scan": {"O": {"2": 1, "3": 41, "4": 21}, "Sn": {"5": 6, "6": 15}, "Zn": {"3": 2, "4": 13, "5": 5, "6": 1}}, "structure_before_relaxing_made_from_the_r2scan_host": {"lattice_angstrom": [[10.878, 0.006, -0.156], [0.005, 10.866, -0.196], [-0.155, -0.196, 11.021]], "positions_angstrom": {"O1": [0.79, 6.66, 10.83], "O2": [1.73, 5.79, 3.19], "O3": [7.21, 0.14, 10.57], "O4": [5.81, 7.88, 1.13], "O5": [3.27, 4.72, 0.95], "O6": [8.1, 3.41, 1.06], "O7": [7.41, 4.2, 3.84], "O8": [0.83, 9.95, 6.44], "O9": [6.06, 5.36, 0.5], "O10": [10.7, 8.04, 2.7], "O11": [5.82, 1.5, 4.81], "O12": [10.4, 9.46, -0.04], "O13": [7.5, 3.48, 9.47], "O14": [6.75, 4.44, 6.76], "O15": [9.87, 5.52, 4.72], "O16": [2.96, 7.8, 2.01], "O17": [8.99, 9.56, 7.73], "O18": [9.81, 4.6, 7.81], "O19": [7.84, 8.43, 10.53], "O20": [10.19, 10.76, 4.23], "O21": [3.3, 8.38, 7.54], "O22": [1.54, 9.89, 9.2], "O23": [3.86, 0.44, 8.86], "O24": [8.97, 5.85, 9.97], "O25": [3.76, -0.02, 6.11], "O26": [9.73, 0.83, 9.32], "O27": [2.49, 2.2, 0.4], "O28": [3.95, 6.12, 5.53], "O29": [7.35, 7.23, 4.54], "O30": [10.14, 4.3, 2.32], "O31": [4.91, 6.12, 2.88], "O32": [1.84, 1.92, 5.36], "O33": [6.5, 1.12, 7.86], "O34": [8.63, 6.58, 1.6], "O35": [1.5, 3.01, 2.9], "O36": [5.41, 2.82, 1.73], "O37": [4.01, 3.56, 3.97], "O38": [3.8, 2.98, 6.84], "O39": [7.75, 9.29, 2.17], "O40": [5.23, 10.65, 1.62], "O41": [3.5, 1.09, 3.16], "O42": [1.72, 4.1, 8.83], "O43": [4.67, 3.0, 9.84], "O44": [4.52, 8.79, 3.88], "O45": [7.25, 10.03, 5.17], "O46": [1.22, 1.34, 7.93], "O47": [6.4, 6.35, 9.11], "O48": [6.02, 8.67, 7.16], "O49": [8.35, 6.66, 7.02], "O50": [9.0, 1.54, 6.76], "O51": [5.23, 9.17, 9.79], "O52": [10.28, 2.73, 4.35], "O53": [3.89, 5.8, 8.02], "O54": [3.52, 7.13, 10.26], "O55": [10.76, 1.19, 1.8], "O56": [1.66, 10.2, 3.4], "O57": [9.75, 8.15, 5.33], "O58": [1.45, 4.71, 5.99], "O59": [1.88, 7.72, 5.15], "O60": [2.55, 10.08, 0.68], "O61": [0.76, 6.72, 7.92], "O62": [7.9, 1.26, 2.95], "O63": [10.71, 3.93, 10.73], "Sn64": [6.34, 3.48, 0.01], "Sn65": [9.3, 4.96, 0.64], "Sn66": [7.91, 8.45, 6.25], "Sn67": [0.55, 4.47, 4.11], "Sn68": [7.85, 5.16, 8.32], "Sn69": [3.32, 6.93, 3.86], "Sn70": [8.88, 9.98, 9.74], "Sn71": [2.45, 6.61, 6.84], "Sn72": [6.51, 9.68, 0.46], "Sn73": [4.84, 7.52, 8.68], "Sn74": [3.37, 2.98, 2.11], "Sn75": [4.36, 6.45, 0.9], "Sn76": [10.35, 0.28, 7.44], "Sn77": [3.89, 1.79, 5.08], "Sn78": [1.74, 3.07, 7.1], "Sn79": [3.5, 9.91, 2.43], "Sn80": [8.72, 3.0, 3.04], "Sn81": [0.16, 5.34, 9.41], "Sn82": [0.42, 9.03, 4.6], "Sn83": [2.56, 10.3, 7.49], "Sn84": [0.66, 1.23, 3.84], "Zn85": [7.7, 5.4, 5.32], "Zn86": [4.86, 2.05, 8.22], "Zn87": [1.83, 8.23, 10.15], "Zn88": [8.21, 1.94, 8.58], "Zn89": [8.4, 10.45, 3.55], "Zn90": [10.22, 6.28, 6.47], "Zn91": [2.9, 3.63, 10.24], "Zn92": [9.32, 8.44, 1.23], "Zn93": [9.17, 6.95, 3.56], "Zn94": [4.89, 4.78, 6.7], "Zn95": [0.6, 2.69, 0.96], "Zn96": [7.25, 1.08, 6.02], "Zn97": [5.64, 4.38, 3.31], "Zn98": [5.23, 9.6, 5.56], "Zn99": [7.25, 6.86, -0.06], "Zn100": [0.74, 10.53, 1.01], "Zn101": [2.76, 0.31, 10.47], "Zn102": [5.98, 1.25, 2.86], "Zn103": [1.1, 6.97, 1.72], "Zn104": [6.34, 7.88, 3.04], "Zn105": [5.85, 10.46, 8.57], "Cu106": [4.54, 10.64, 0.0]}}, "gap_in_hse06_ev": 2.5, "gap_in_r2scan_ev": 1.29, "levels": [{"charges": "+3/+2", "above_valence_edge_in_hse06_ev": 0.02, "below_conduction_edge_in_hse06_ev": 2.48, "above_valence_edge_in_r2scan_ev": -0.3}, {"charges": "+2/+1", "above_valence_edge_in_hse06_ev": 1.88, "below_conduction_edge_in_hse06_ev": 0.61, "above_valence_edge_in_r2scan_ev": 0.96}, {"charges": "+1/0", "above_valence_edge_in_hse06_ev": null, "below_conduction_edge_in_hse06_ev": null, "notes_on_hse06": ["Here there is no value, as a carrier is spread over the cell at charge 0."]}, {"charges": "0/−1", "above_valence_edge_in_hse06_ev": null, "below_conduction_edge_in_hse06_ev": null, "notes_on_hse06": ["Here there is no value, as a carrier is spread over the cell at charge 0 and −1."]}], "vertical_levels": [{"from_charge": "+3", "to_charge": "+2", "above_valence_edge_in_hse06_ev": 1.27, "below_conduction_edge_in_hse06_ev": 1.22}, {"from_charge": "+2", "to_charge": "+1", "above_valence_edge_in_hse06_ev": 3.06, "below_conduction_edge_in_hse06_ev": -0.57, "notes_on_hse06": ["Here it lies within the conduction band."]}, {"from_charge": "+1", "to_charge": "+2", "above_valence_edge_in_hse06_ev": 0.65, "below_conduction_edge_in_hse06_ev": 1.85}], "u_by_charge_in_hse06_ev": {"+2": 1.86}, "states_in_hse06": [{"charge": "+3", "unpaired_electrons": 0, "carriers": "on or beside the defect", "lowest_of_the_charges_tried_at_fermi_levels": "below 0.02 eV", "formation_energy_in_r2scan_ev": -1.54, "correction_included_in_hse06_ev": 1.6, "bonds_of_the_added_Cu": "O at 1.80, O at 1.81, O at 1.85, O at 1.91 Å", "other_minima": [{"uncorrected_energy_over_this_in_hse06_ev": 0.11, "unpaired_electrons": 2, "carriers": "some trapped elsewhere in the film"}, {"uncorrected_energy_over_this_in_hse06_ev": 0.18, "unpaired_electrons": 0}], "unpaired_electrons_tried_in_either_method": [0, 2], "starts": {"HSE06": 3, "r²SCAN": 18}, "largest_force_ev_per_angstrom": 0.016, "relaxed_positions_of_atoms_that_moved_over_0.15_angstrom": {"O1": [0.65, 6.54, 10.75], "O2": [1.8, 5.91, 3.06], "O8": [0.78, 9.68, 6.66], "O10": [11.0, 8.53, 2.32], "O12": [10.5, 9.44, -0.42], "O15": [10.09, 5.73, 4.62], "O16": [3.12, 7.97, 1.59], "O17": [8.96, 9.51, 7.57], "O20": [10.33, 10.9, 4.55], "O21": [3.34, 8.4, 7.37], "O22": [2.03, 9.44, 9.44], "O26": [9.71, 0.78, 9.08], "O29": [7.17, 7.2, 4.57], "O34": [8.78, 6.61, 1.63], "O46": [1.17, 1.22, 7.76], "O50": [8.89, 1.6, 6.64], "O55": [10.87, 1.05, 1.9], "O56": [1.77, 10.3, 3.63], "O57": [9.47, 8.42, 4.8], "O60": [2.51, 10.28, 0.83], "O62": [8.0, 1.26, 3.12], "O63": [10.61, 3.79, 10.76], "Sn70": [8.81, 10.03, 9.57], "Sn75": [4.51, 6.38, 0.88], "Sn76": [10.25, 0.27, 7.11], "Sn79": [3.53, 10.07, 2.6], "Sn81": [0.1, 5.12, 9.45], "Zn85": [7.42, 5.43, 5.4], "Zn87": [0.6, 8.11, 9.53], "Zn89": [8.48, 10.38, 3.68], "Zn90": [10.21, 5.91, 6.5], "Zn93": [8.97, 6.88, 3.56], "Zn100": [0.55, 10.17, 1.3], "Zn101": [2.75, 0.46, 10.5], "Cu106": [3.0, 8.79, -0.07]}}, {"charge": "+2", "unpaired_electrons": 1, "carriers": "on or beside the defect", "lowest_of_the_charges_tried_at_fermi_levels": "above 0.02 eV and below 1.88 eV", "formation_energy_in_r2scan_ev": -1.84, "correction_included_in_hse06_ev": 0.86, "bonds_of_the_added_Cu": "O at 1.85, O at 1.88, O at 2.13, O at 2.19 Å", "atoms_with_most_spin": [{"atom": "Cu106", "spin": 0.72}], "other_minima": [{"uncorrected_energy_over_this_in_hse06_ev": 0.13, "unpaired_electrons": 1}], "unpaired_electrons_tried_in_either_method": [1], "starts": {"HSE06": 2, "r²SCAN": 14}, "largest_force_ev_per_angstrom": 0.035, "relaxed_positions_of_atoms_that_moved_over_0.15_angstrom": {"O1": [0.68, 6.58, 10.72], "O8": [0.77, 9.73, 6.6], "O9": [6.23, 5.32, 0.52], "O10": [10.99, 8.53, 2.33], "O12": [10.47, 9.43, -0.4], "O15": [9.97, 5.62, 4.64], "O16": [3.07, 7.85, 1.83], "O17": [8.97, 9.5, 7.58], "O20": [10.29, 10.88, 4.49], "O21": [3.34, 8.4, 7.4], "O22": [1.89, 9.61, 9.34], "O26": [9.69, 0.77, 9.1], "O29": [7.21, 7.17, 4.57], "O34": [8.83, 6.59, 1.62], "O46": [1.16, 1.25, 7.77], "O50": [8.88, 1.58, 6.64], "O54": [3.66, 6.99, 10.25], "O55": [10.86, 1.04, 1.87], "O56": [1.77, 10.31, 3.63], "O57": [9.52, 8.36, 4.85], "O60": [2.54, 10.26, 0.85], "Sn70": [8.8, 10.01, 9.58], "Sn75": [4.53, 6.36, 0.91], "Sn76": [10.25, 0.28, 7.13], "Sn79": [3.53, 10.03, 2.59], "Sn81": [0.13, 5.14, 9.43], "Zn87": [0.64, 8.15, 9.52], "Zn90": [10.25, 5.94, 6.49], "Zn93": [9.01, 6.9, 3.55], "Zn98": [5.14, 9.52, 5.66], "Zn100": [0.59, 10.16, 1.29], "Zn103": [1.16, 7.03, 1.59], "Zn105": [5.72, 10.53, 8.73], "Cu106": [3.11, 8.79, -0.15]}}, {"charge": "+1", "unpaired_electrons": 0, "carriers": "on or beside the defect", "lowest_of_the_charges_tried_at_fermi_levels": "above 1.88 eV", "formation_energy_in_r2scan_ev": -0.88, "correction_included_in_hse06_ev": 0.3, "bonds_of_the_added_Cu": "O at 1.86, O at 1.87, O at 2.41, Zn at 2.56 Å", "other_minima": [{"uncorrected_energy_over_this_in_hse06_ev": 0.84, "unpaired_electrons": 2, "carriers": "some away from the defect"}], "unpaired_electrons_tried_in_either_method": [0, 2], "starts": {"HSE06": 2, "r²SCAN": 17}, "largest_force_ev_per_angstrom": 0.012, "relaxed_positions_of_atoms_that_moved_over_0.15_angstrom": {"O1": [0.67, 6.63, 10.73], "O10": [10.95, 8.45, 2.39], "O12": [10.44, 9.41, -0.25], "O22": [1.24, 10.04, 8.99], "O34": [8.81, 6.57, 1.66], "O54": [3.68, 6.94, 10.27], "O56": [1.77, 10.3, 3.52], "O57": [9.65, 8.22, 5.07], "O60": [2.48, 10.23, 0.76], "Sn75": [4.49, 6.36, 0.95], "Zn87": [0.75, 8.28, 9.65], "Zn90": [10.23, 6.1, 6.47], "Zn100": [0.59, 10.15, 1.39], "Zn101": [2.46, 0.39, 10.41], "Zn103": [1.19, 7.03, 1.6], "Zn105": [5.75, 10.48, 8.68], "Cu106": [3.17, 8.78, -0.2]}}, {"charge": "0", "unpaired_electrons": 1, "carriers": "some spread over the cell", "bonds_of_the_added_Cu": "O at 1.86, O at 1.88, O at 2.43, Zn at 2.56 Å", "atoms_with_most_spin": [{"atom": "Sn78", "spin": 0.04, "from_the_added_atom_angstrom": 6.8, "bonds": "O at 1.97, O at 2.01, O at 2.02, O at 2.07, O at 2.08 Å"}], "unpaired_electrons_tried_in_either_method": [1], "starts": {"HSE06": 2, "r²SCAN": 19}, "largest_force_ev_per_angstrom": 0.025, "relaxed_positions_of_atoms_that_moved_over_0.15_angstrom": {"O1": [0.67, 6.63, 10.74], "O10": [10.95, 8.45, 2.39], "O12": [10.44, 9.41, -0.25], "O22": [1.27, 10.03, 9.01], "O34": [8.8, 6.58, 1.67], "O54": [3.68, 6.94, 10.27], "O56": [1.77, 10.3, 3.53], "O57": [9.65, 8.22, 5.06], "O60": [2.49, 10.24, 0.77], "Sn75": [4.49, 6.36, 0.94], "Zn87": [0.76, 8.27, 9.65], "Zn90": [10.24, 6.1, 6.48], "Zn100": [0.6, 10.15, 1.38], "Zn101": [2.47, 0.39, 10.41], "Zn103": [1.19, 7.03, 1.61], "Cu106": [3.17, 8.8, -0.22]}}, {"charge": "−1", "unpaired_electrons": 0, "carriers": "some spread over the cell", "bonds_of_the_added_Cu": "O at 1.88, O at 1.90, O at 2.41, Zn at 2.55 Å", "unpaired_electrons_tried_in_either_method": [0], "starts": {"HSE06": 2, "r²SCAN": 19}, "largest_force_ev_per_angstrom": 0.026, "relaxed_positions_of_atoms_that_moved_over_0.15_angstrom": {"O9": [6.2, 5.32, 0.54], "O10": [10.97, 8.48, 2.38], "O12": [10.45, 9.42, -0.28], "O22": [1.43, 9.96, 9.11], "O34": [8.8, 6.59, 1.66], "O54": [3.7, 6.95, 10.27], "O56": [1.78, 10.31, 3.56], "O57": [9.61, 8.26, 5.0], "O60": [2.5, 10.25, 0.81], "Sn75": [4.5, 6.37, 0.94], "Zn87": [0.78, 8.24, 9.65], "Zn90": [10.26, 6.06, 6.5], "Zn100": [0.61, 10.15, 1.36], "Zn101": [2.53, 0.39, 10.44], "Zn103": [1.2, 7.04, 1.62], "Zn105": [5.75, 10.51, 8.7], "Cu106": [3.19, 8.83, -0.26]}}]}